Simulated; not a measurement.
{"material": "amorphous Ta₄₀W₄₀Si₂₀", "nominal_atomic_percent": {"Si": 20, "Ta": 40, "W": 40}, "how_its_cells_were_made": "The learned potential PET-MAD-S 1.6 cooled 6 melts of about 100 atoms (starting temperature 3300 to 3700 K) at 37 to 40 K/ps, with its pressure corrected to DFT's, to 45% of their starting temperature, and then to 300 K in a few ps. VASP, in r²SCAN at one k-point, without spin, then relaxed each glass's atoms and volume at 0 K. So fast a quench leaves more disorder than a real glass has, and the composition may really crystallise or unmix.", "cell": "Number 6 of 6. One cell's values scatter about the glass's.", "atoms_in_the_cell": {"Si": 20, "Ta": 40, "W": 40}, "structure": {"method": "A learned potential's quench, relaxed in r²SCAN by VASP.", "cubic_cell_side_angstrom": 11.815, "positions_angstrom": {"Si": [[3.04, 9.23, 3.03], [4.11, 2.69, 4.02], [1.54, 5.85, 6.59], [7.03, 10.1, 4.7], [0.96, 8.62, 10.32], [11.78, 1.05, 5.55], [7.5, 8.08, 11.53], [8.84, 3.05, 7.61], [6.58, 4.13, 3.45], [10.04, 7.58, 2.65], [5.83, 1.75, 9.88], [11.38, 6.03, 8.16], [1.82, 4.32, 2.49], [4.29, 1.04, 6.28], [5.16, 4.27, 6.51], [1.86, 0.66, 11.04], [1.71, 9.69, 6.45], [10.18, 10.93, 9.15], [9.86, 0.91, 1.15], [8.69, 7.48, 7.44]], "Ta": [[5.95, 5.92, 11.38], [5.61, 7.97, 9.62], [10.73, 1.22, 7.74], [7.75, 3.66, 10.1], [9.83, 3.67, 0.2], [8.5, 2.4, 2.96], [0.73, 3.36, 11.52], [8.66, 0.81, 5.72], [9.26, 5.11, 3.23], [6.05, 8.43, 6.69], [2.93, 2.3, 1.35], [1.0, 10.73, 4.16], [4.12, 10.43, 5.28], [8.02, 11.52, 2.59], [5.75, 1.88, 2.15], [5.33, 10.69, 2.62], [10.33, 3.09, 5.06], [0.64, 0.79, 1.66], [6.94, 5.64, 7.8], [8.69, 9.98, 6.91], [10.76, 1.26, 10.6], [6.27, 2.28, 7.49], [3.16, 3.14, 7.37], [8.19, 0.74, 8.96], [9.72, 9.72, 4.31], [5.97, 10.96, 9.54], [0.6, 3.47, 6.66], [3.28, 9.98, 10.65], [3.73, 9.57, 8.01], [8.03, 7.29, 4.91], [10.67, 8.47, 8.89], [1.68, 8.1, 0.82], [2.87, 5.18, 0.08], [7.62, 3.95, 5.59], [11.79, 10.63, 11.44], [11.38, 7.83, 5.86], [9.12, 6.15, 9.71], [7.79, 8.83, 2.21], [3.01, 6.58, 2.84], [3.98, 6.48, 7.46]], "W": [[2.57, 10.91, 1.23], [6.23, 11.33, 6.96], [11.32, 3.15, 2.43], [6.14, 0.9, 4.59], [3.21, 2.75, 10.3], [3.28, 0.43, 3.39], [2.76, 7.74, 5.29], [10.79, 10.11, 1.97], [1.98, 0.4, 6.7], [5.49, 6.01, 4.89], [3.64, 0.53, 8.9], [1.42, 7.78, 8.1], [6.36, 6.51, 2.33], [6.12, 10.26, 0.17], [9.72, 5.35, 6.42], [10.31, 8.24, 11.75], [7.59, 1.27, 0.0], [11.81, 5.89, 1.59], [1.0, 10.9, 8.85], [10.77, 3.8, 9.2], [5.27, 3.34, 11.67], [4.76, 4.67, 9.32], [5.27, 8.31, 3.87], [7.34, 4.13, 1.14], [8.9, 6.18, 0.66], [8.11, 9.28, 9.41], [4.54, 4.53, 2.19], [11.2, 10.61, 6.56], [1.75, 4.87, 9.06], [0.36, 5.34, 4.39], [0.57, 8.11, 3.28], [1.13, 2.01, 8.96], [0.09, 6.18, 10.71], [3.04, 4.73, 4.92], [4.53, 0.56, 11.71], [4.69, 8.17, 1.0], [8.86, 10.66, 11.55], [1.48, 2.28, 4.07], [10.57, 0.53, 3.58], [3.1, 7.2, 10.18]]}}, "density": {"method": "The volume that VASP's r²SCAN gave after the learned potential's quench.", "known_error": "Against 31 measured amorphous metals it was 3% high on average, and its root-mean-square error in a change was 9%.", "g_per_cm3": 15.3}, "resistivity": {"method": "Calculated by the Kubo–Greenwood formula, in r²SCAN without spin, by our plane-wave PAW DFT code, at 500 eV on a shifted 3×3×3 mesh. The formula's delta function is broadened to a half-width of 0.1 eV at 1/e of its height. The conductivity is averaged over the axes. The structure is VASP's relaxed one, with no thermal motion, so the temperature enters only by the Fermi function. Spin–orbit coupling, localisation beyond the cell, and a real sample's impurities, voids and surfaces are left out.", "known_error": "It narrowly missed our bar on 93 measured amorphous metals with under 40% of Mn, Fe and Co. It was about 10% low on average, and the root-mean-square error of the logarithm was 26% (32% among films), against 53% for one constant. By a split made afterwards, the 71 that are based on transition metals give 21% against 28%, with 83% of clearly different pairs in the right order, where our bar is 85%. All ten that measure over 300 µΩ cm came out at 0.4 to 0.7 of that. Only one of the 93 held nitrogen, and none was a boride or phosphide of an early transition metal.", "cautions": ["Some of these results are doubtful; see the notes after them."], "at_300_k_microohm_cm": 186.0, "at_other_broadenings_microohm_cm": {"0.05 eV": 211.0, "0.2 eV": 173.0, "0.4 eV": 165.0}, "notes_on_the_results": {"cautions": ["In this cell, the program found no broadening at which the conductivity is level at 300 K.", "Among the checked alloys that were calculated at 100 to 200 µΩ cm, one constant did as well as this method (22%), so a small difference from another such alloy may not be real."]}}, "density_of_states": {"method": "Our sums over the same levels, in r²SCAN without spin, by our plane-wave PAW DFT code, each broadened by exp(−x²/s²) with s = 0.15 eV, and counting both spins.", "known_error": "It wasn't checked against measurements. A measured Sommerfeld coefficient is larger than the bare one, by the electrons' coupling to vibrations and spins.", "at_the_fermi_level_per_ev_and_atom": 0.56}, "run_times": ["r²SCAN ground state and Kubo–Greenwood sums in our DFT code (100 atoms): 273 s on 16 vCPUs (AMD EPYC)."]}